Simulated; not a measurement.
{"material": "A free film of non-polar orthorhombic (Pbcn) HfO2 with (111) faces, 5 layers of cations thick, at its crystal's own lattice, with 1 × (HF taken up) on each face of the cell", "series": ["A free film of non-polar orthorhombic (Pbcn) HfO2 with (111) faces, 5 layers of cations thick, at its crystal's own lattice, with both faces ended alike. What changes is the ending.", "A free film of HfO2 with faces that come from the fluorite cube's {111}, 5 layers of cations thick, at its crystal's own lattice, with 1 × (HF taken up) on each face of the cell. What changes is the phase and its face.", "A free film of a compound in the phase non-polar orthorhombic (Pbcn) with (111) faces, 5 layers of cations thick, at its crystal's own lattice, with 1 × (HF taken up) on each face of the cell. What changes is the compound."], "method": "Plane-wave PAW DFT in VASP 6.6.1, with static nuclei and a 600 eV cutoff, on a neutral periodic film of Hf20O40F2H2 with 14 Å of vacuum and a dipole correction. It was cut from the crystal's r²SCAN+rVV10 structure (indexed on a cell of 4.899, 5.708 and 5.204 Å at 90.0°, 90.0° and 90.0°), with a face of 7.148 × 7.523 Å at 116.5°. Energies are on a 1×2 k-mesh that is shifted off Γ. Levels are on a 2×2 one with Γ, which can miss a band's edge, and so are HSE06's energies, as differences from r²SCAN+rVV10's. One-shot HSE06 is HSE06's energy and levels on r²SCAN+rVV10's orbitals, without self-consistency. There is no vibrational energy, substrate or electrode. The learned potential PET-MAD, with an electrostatic term of ours, relaxed 449 arrangements of a face on 1 cut of the crystal, with the inside held, and then 47 whole films. It also relaxed 11 starts made from the forms that like films take at another thickness or strain, in a smaller cell or in a like compound. With steps from PET-MAD, r²SCAN+rVV10 relaxed 4 structures, and this is the lowest that keeps the phase. The others ended +0.11, +0.22 and -1.10 eV from it. No larger cell was searched, and no other phase unless this film or a like one fell into it. Every atom was free, with no symmetry. The other functionals' values are single points on that structure and on its crystal's. By our own marks, a film keeps its phase if at most a twentieth of its middle layers' bonds break, as few are new, and as vectors they lie within 0.35 Å of the crystal's on average. A bond that moves by over 1.2 Å counts as broken.", "known_errors": ["We have no measured energy for this sort of ending.", "The crystals' ionisation energies in HSE06, one-shot or self-consistent, against 9 from photoemission on oxides and GaN: 7% off on average (our mark is 10%), and 3 are too large in size; the changes between them are 71% off (mark 50%), and 24 of 27 go the right way. This missed our marks.", "A search with twice the effort, from another seed, found a lower form, by over 0.02 J/m², in 3 of 34 films with an ending or moved ions that keep their phase. The largest gain was 0.09 J/m², or 8% of their mean surface energy.", "The records give the forms so found, but a film with no such start may have missed as much.", "With hydrogen on the faces, the levels depend on which of several nearly tied arrangements is lowest. In 33 of our first 94 watered films with several forms, those within 0.1 eV of each other differed by over 0.5 eV in the vacuum's step, and by up to 1.9 eV, or 30% of an ionisation energy.", "In PBEsol, Quantum ESPRESSO's energies for each area differ from VASP's by 1.1% on average, in 82 of our bare films.", "On average over the 348 of our bare HfO2 films that had both, one-shot HSE06 differs from self-consistent HSE06 by 0.3% in the energy for each area, +0.05 eV (+0.6%) in the ionisation energy and +0.13 eV (+2.5%) in the gap.", "Another code, our DFT code, with its own PAW files, puts the polar, antipolar and tetragonal crystals' r²SCAN+rVV10 energies over the monoclinic's within 2.1 meV per cation of VASP's, and within 3.5%."], "doubts": ["Some of these results are doubtful; see the notes after them."], "thickness_at_the_crystal's_density_nm": 1.51, "r²SCAN+rVV10_phase": "Of the 42 bonds that its middle has as cut, it has broken 0, and it has made 0 new. As vectors they lie 0.02 Å from the crystal's. The coordination there is 5.9. So it keeps its phase. It is only metastable, as another film that was found lies 1.10 eV a cell (55 meV per cation) lower in r²SCAN+rVV10, at the same lattice. Of the 42 bonds that that one's middle has as cut, it has broken 0, and it has made 6 new. As vectors they lie 0.52 Å from the crystal's. The coordination there is 6.7. So it has left its phase, as it was cut. Of the compound's crystals that we calculated, each turned and strained to fit, the nearest to its middle is monoclinic (P2₁/c), with the atoms a root-mean-square 0.04 Å off, and the next is non-polar orthorhombic (Pbcn), at 0.42 Å.", "energies": {"about": "The film's energy over that of its crystal and the gases, for the area of its two faces, so it's their mean. The cell takes up 2 HF, as free molecules at 0 K.", "surface_energy_J_per_m2": {"r²SCAN+rVV10": 0.8, "r²SCAN": 0.618, "PBEsol": 0.562, "LDA": 0.655, "one-shot HSE06": 0.549, "spread_as_percent_of_the_main_value": 31}, "the_compound's_usual_phase": "monoclinic (P2₁/c)", "the_film's_energy_over_that_phase's_crystal_and_the_gases_meV_per_cation": {"r²SCAN+rVV10": 360.5, "r²SCAN": 278.2, "PBEsol": 302.0, "LDA": 381.7, "one-shot HSE06": 230.2}, "its_own_crystal's_part_of_that_meV_per_cation": {"r²SCAN+rVV10": 120.4, "r²SCAN": 92.7, "PBEsol": 133.1, "LDA": 184.9, "one-shot HSE06": 65.4}, "coverage": "2.08 × (HF taken up) per nm²", "energy_of_the_change_from_the_bare_film_eV": {"for": "each (HF taken up)", "r²SCAN+rVV10": -2.724, "r²SCAN": -2.614, "PBEsol": -2.429, "LDA": -2.752, "one-shot HSE06": -2.421, "methods_agree_on_the_sign": "yes"}}, "r²SCAN+rVV10_stress": {"about": "The film's stress beyond its crystal's, as the mean of its two faces. It's positive where a face would shrink, and x is along the cell's first axis.", "surface_stress_N_per_m": {"xx": 1.36, "yy": 1.45, "xy": -0.74}}, "levels_eV": {"the_top's_vacuum_over_the_bottom's": {"r²SCAN+rVV10": 0.0, "r²SCAN": 0.0, "PBEsol": 0.0, "LDA": 0.0}, "about_the_edges": "Against the vacuum beside each face. The film's own edges are its last filled and first empty levels, wherever in the film they lie. The crystal's edges are those of the bulk, placed by the mean potential at the middle layers' cations, so they leave out surface states and confinement.", "the_film's_own_edges": {"r²SCAN+rVV10": {"top": {"ionisation_energy": 7.63, "electron_affinity": 2.61}, "bottom": {"ionisation_energy": 7.63, "electron_affinity": 2.61}, "gap": 5.02}, "one-shot HSE06": {"top": {"ionisation_energy": 8.39, "electron_affinity": 2.14}, "bottom": {"ionisation_energy": 8.39, "electron_affinity": 2.13}, "gap": 6.25}}, "the_crystal's_edges": {"r²SCAN+rVV10": {"top": {"ionisation_energy": 8.05, "electron_affinity": 2.66}, "bottom": {"ionisation_energy": 8.05, "electron_affinity": 2.66}, "gap": 5.39}, "one-shot HSE06": {"top": {"ionisation_energy": 8.79, "electron_affinity": 2.19}, "bottom": {"ionisation_energy": 8.78, "electron_affinity": 2.19}, "gap": 6.59}}, "change_in_the_crystal's_ionisation_energy_from_the_bare_film_as_the_faces'_mean": {"r²SCAN+rVV10": 0.18, "one-shot HSE06": 0.18, "methods_agree_on_the_sign": "yes"}}, "r²SCAN+rVV10_structure": {"about": "Coordinations are Hoppe's effective ones, with their weighted bond lengths. An anion's charge is Bader's, with its hydrogens'. A face's anions are those down to 1.2 Å under its outer layer of cations.", "space_group_within_0.05_A": "P-1", "its_cut_leaves_two_like_faces": true, "the_crystal": {"coordination": 5.9, "bond_A": 2.081, "bader_charge_e": 2.67, "anions": ["8 O on 3 cations at 2.09 Å, -1.33 e"]}, "layers_of_cations_from_the_top": {"coordination": [5.2, 5.9, 5.9, 5.9, 5.2], "bond_A": [2.052, 2.081, 2.08, 2.081, 2.052], "bader_charge_e": [2.64, 2.67, 2.67, 2.67, 2.64]}, "spacings_between_them_A": [3.023, 3.03, 3.03, 3.024], "their_changes_from_the_crystal's_percent": [-0.1, 0.1, 0.2, -0.1], "each_face's_anions_and_any_foreign_ones_inside": {"top": ["1 F on 1 cation at 1.95 Å, -0.73 e", "2 O on 2 cations at 1.97 Å, -1.25 e", "4 O on 3 cations at 2.11 Å, -1.34 e", "1 OH on 2 cations at 2.14 Å, -0.66 e"], "bottom": ["1 F on 1 cation at 1.95 Å, -0.73 e", "2 O on 2 cations at 1.97 Å, -1.25 e", "4 O on 3 cations at 2.11 Å, -1.34 e", "1 OH on 2 cations at 2.14 Å, -0.66 e"]}, "cell_A": [[7.148, 0.0, 0.0], [-3.358, 6.731, 0.0], [0.0, 0.0, 29.6]], "fractional_positions": {"H": "0.5100 0.0464 0.7636; 0.8828 0.3016 0.2364", "F": "0.6468 0.8854 0.7628; 0.7458 0.4626 0.2372", "O": "0.4368 0.1079 0.7470; 0.0765 0.1433 0.7326; 0.8851 0.4376 0.7306; 0.4645 0.4994 0.7120; 0.2772 0.7335 0.7067; 0.8631 0.7845 0.6811; 0.6913 0.0931 0.6740; 0.3208 0.1247 0.6608; 0.0968 0.3846 0.6438; 0.7166 0.4175 0.6340; 0.5358 0.7204 0.6283; 0.1240 0.7764 0.6074; 0.9416 0.0126 0.5985; 0.5272 0.0678 0.5766; 0.3556 0.3750 0.5712; 0.9720 0.4017 0.5610; 0.7567 0.6661 0.5423; 0.3750 0.6955 0.5307; 0.2016 0.9996 0.5247; 0.7879 0.0560 0.5043; 0.6048 0.2923 0.4957; 0.1911 0.3487 0.4753; 0.0179 0.6528 0.4694; 0.6361 0.6821 0.4577; 0.4208 0.9465 0.4390; 0.0372 0.9733 0.4288; 0.8655 0.2805 0.4234; 0.4511 0.3356 0.4015; 0.2688 0.5718 0.3926; 0.8571 0.6277 0.3717; 0.6762 0.9307 0.3660; 0.2961 0.9635 0.3562; 0.0720 0.2234 0.3392; 0.7016 0.2550 0.3259; 0.5297 0.5636 0.3189; 0.1155 0.6146 0.2933; 0.9283 0.8487 0.2880; 0.5077 0.9105 0.2694; 0.3163 0.2047 0.2674; 0.9560 0.2401 0.2530", "Hf": "0.1363 0.4098 0.7102; 0.1538 0.9417 0.7083; 0.6170 0.3283 0.7001; 0.5920 0.8097 0.6994; 0.8052 0.6970 0.6107; 0.8022 0.1932 0.6106; 0.2589 0.5940 0.5945; 0.2586 0.0928 0.5935; 0.4725 0.4773 0.5074; 0.4707 0.9759 0.5066; 0.9220 0.3724 0.4934; 0.9202 0.8709 0.4926; 0.1341 0.2555 0.4065; 0.1339 0.7542 0.4055; 0.5906 0.1550 0.3894; 0.5877 0.6511 0.3893; 0.8008 0.5384 0.3006; 0.7758 0.0198 0.2999; 0.2390 0.4063 0.2917; 0.2565 0.9382 0.2898"}}, "notes_on_the_results": {"doubts": ["Any faces with which it leaves its phase are passed over, so its faces needn't be those that it has at other thicknesses.", "The bare film that its change counts from is only metastable, 0.27 J/m² over one that has left the phase, in r²SCAN+rVV10.", "No barrier towards the lower film was calculated, so this one may only rest on a shoulder on the way there."]}, "run_times": ["a crystal's r²SCAN+rVV10 relaxation in VASP, with steps from PET-MAD, 3 runs (12 to 24 atoms): 415 to 482 s each on 16 vCPUs (AMD EPYC).", "a search of the faces with the learned potential PET-MAD, 5 runs (60 to 64 atoms): 134 to 301 s each on 16 vCPUs (AMD EPYC).", "a film's r²SCAN+rVV10 relaxation in VASP, with steps from PET-MAD, 8 runs (60 to 64 atoms): 542 to 1,071 s each on 16 vCPUs (AMD EPYC, Intel Xeon).", "relaxations with the learned potential PET-MAD, 5 runs (60 to 64 atoms): 64 to 91 s each on 8 vCPUs (AMD EPYC, Intel Xeon).", "a film's single points in VASP, in r²SCAN+rVV10, r²SCAN, PBEsol and the LDA, with Bader's charges by critic2, 2 runs (60 to 64 atoms): 1,316 to 1,592 s each on 16 vCPUs (Intel Xeon).", "a film's one-shot HSE06 single point in VASP, after one in r²SCAN+rVV10 (64 atoms): 756 s on 32 vCPUs (AMD EPYC).", "a crystal's single points in VASP, in r²SCAN+rVV10, r²SCAN, PBEsol and the LDA, with Bader's charges by critic2 (12 atoms): 211 s on 8 vCPUs (AMD EPYC).", "a crystal's one-shot HSE06 single point in VASP, after one in r²SCAN+rVV10, 3 runs (12 atoms): 135 to 242 s each on 8 vCPUs (AMD EPYC).", "a crystal's single points in VASP, in r²SCAN+rVV10, r²SCAN, PBEsol and the LDA, with Bader's charges by critic2, 2 runs (12 atoms): 176 to 228 s each on 16 vCPUs (AMD EPYC).", "a film's one-shot HSE06 single point in VASP, after one in r²SCAN+rVV10 (60 atoms): 1,336 s on 16 vCPUs (AMD EPYC).", "a molecule's r²SCAN+rVV10 relaxation in VASP, and its single points in the other functionals (2 atoms): 496 s on 16 vCPUs (AMD EPYC).", "a crystal's r²SCAN+rVV10 relaxation in VASP, with steps from PET-MAD, 6 runs (12 atoms): 264 to 519 s each on 8 vCPUs (AMD EPYC)."]}